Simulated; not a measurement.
{"formula": "Pb2HgO2F2", "space_group": "C2/m", "property": "band gap", "method": {"name": "HSE06, without phonons or spin–orbit coupling, but for the values that name the coupling", "program": "dft", "known_error": "In our tests on 150 semiconductors to which it gave 1 to 4 eV, HSE06 missed the measured gap by 0.3 eV on average, and was up to about 1 eV too narrow in ionic ones."}, "notes": ["HSE06's band edges were sought on its k-mesh, at points where the ground state's bands lie at or near their edges, and where its own levels pointed to a narrower gap. So a place that symmetry doesn't fix is usually taken from those bands, and is only rough.", "The change that spin–orbit coupling makes to the gap is from HSE06 made self-consistent with it.", "In our tests on five halides of Tl or Pb, HSE06's gap with the coupling was 0.4 to 1.0 eV narrower than the measured one.", "Coordinates of k are in the reciprocal axes of the conventional cell."], "caution": "The crystal's structure or ground state is in some doubt; see the notes after the results.", "structure": {"cell": {"a": 12.142, "b": 3.716, "c": 6.784, "beta": 122.18}, "sites": [["Pb", "4i", 0.194, 0, 0.7028], ["Hg", "2a", 0, 0, 0], ["O", "4i", 0.1839, 0, 0.0743], ["F", "4i", 0.3625, 0, 0.6362]], "relaxed_in": "r²SCAN", "starting_structure": "a calculated one from the Open Quantum Materials Database"}, "values": {"band_gap_eV": 3.61, "gap_type": "indirect", "valence_top_at": "zone-boundary point k = (1, 0, −0.5)", "conduction_bottom_at": "near k = (0.45, 0, −0.51)", "least_direct_gap_eV": 3.83, "least_direct_gap_at": "near k = (0.6, 0, −0.48)", "band_gap_with_spin_orbit_eV": 3.48, "least_direct_gap_with_spin_orbit_eV": 3.7}, "ground_state": {"method": "r²SCAN", "program": "dft", "energy_above_hull_meV_per_atom": 0, "band_gap_eV": 2.81, "band_gap_with_spin_orbit_eV": 2.7, "magnetic_order": "none"}, "notes_on_the_results": {"notes": ["The remaining notes are on the crystal's structure and ground state.", "The crystal's relaxation moved far from the starting structure."]}, "run_times": {"this_property": ["HSE06 single point with band energies, 2 runs (7 atoms): 12 s (72 k-points, bands at 7 k-points) and 12 s (36 k-points, bands at 4 k-points) on 16 vCPUs (Intel Xeon).", "HSE06+SOC single point with band energies (7 atoms, 36 k-points, bands at 4 k-points): 54 s on 16 vCPUs (Intel Xeon).", "Together these used 21 vCPU-minutes."]}}